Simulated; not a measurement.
{"formula": "Cd8Te7Se", "space_group": "F-43m", "property": "orbital make-up of the electronic states", "method": {"name": "r²SCAN+rVV10, with Löwdin's projections of the states", "program": "our DFT code", "known_error": "In our tests on 61 crystals, our DFT code and VASP agreed within 0.05 eV on a centre and 1 point on a share nine times in ten, but another choice of orbitals often changes a share by 10 to 60% of itself, and typically moves a centre by 0.1 eV, or by 0.3 for an early metal's d and 0.7 for a metal's p."}, "notes": ["Our DFT code projects the states on free atoms' orbitals, made orthogonal by Löwdin's method, and our own script averages over energy, so counts and shares are approximate.", "A shell's centre is the mean energy of the middle 80% of its filled states, over all its element's atoms, and its marks are the means around their 10% and 90% points. Its count includes its share of the bonds, so a formally empty shell has one too.", "In our tests against measurement (in arXiv:1505.05245 and arXiv:2007.11150), r²SCAN put the d states of Zn and Cd 1.6 to 3.2 eV too high.", "Energies are from the valence-band top, and states are counted down to −17 eV. A shell may have gaps between its marks, so its centre is a mean and needn't be a level. Weight in a distant band can pull a mark far out, and the centre too.", "The shares of the highest filled and the lowest empty state are means over any states that are degenerate with them. Those within 0.3 eV can differ, since a flatter band nearby can outweigh that state.", "These states are calculated without spin–orbit coupling, which would split Se 4p and Te 5p.", "The remaining notes are on the crystal's structure and ground state.", "Without spin–orbit coupling, a narrow gap in r²SCAN+rVV10 of a compound of Sb, Te, Hg or Tl can be too wide as well as too narrow.", "With spin–orbit coupling a gap in r²SCAN+rVV10 is usually too narrow, so it needn't be nearer the real one than the gap without."], "caution": "Some of these results are doubtful; see the notes after them.", "values": {"filled_shells": {"Cd 4d": {"electrons_per_atom": 10.0, "centre_eV": -8.3, "lower_mark_eV": -8.5, "upper_mark_eV": -7.9}, "Te 5s": {"electrons_per_atom": 1.9, "centre_eV": -10.75, "lower_mark_eV": -11.2, "upper_mark_eV": -7.3}, "Te 5p": {"electrons_per_atom": 5.1, "centre_eV": -1.97, "lower_mark_eV": -4.4, "upper_mark_eV": -0.6}, "Se 4p": {"electrons_per_atom": 5.2, "centre_eV": -2.45, "lower_mark_eV": -4.6, "upper_mark_eV": -1.1}}, "shares_within_0.3_eV_of_the_valence_band_top_percent": {"Te 5p": 89, "Cd 4d": 4, "Se 4p": 4, "the rest": 3}, "shares_within_0.3_eV_of_the_conduction_band_bottom_percent": {"Te 5s": 16, "Te 5p": 11, "Se 4p": 2, "the rest": 71}, "shares_of_the_highest_filled_state_percent": {"Te 5p": 89, "Se 4p": 5, "Cd 4d": 4, "the rest": 2}, "shares_of_the_lowest_empty_state_percent": {"Te 5s": 20, "Te 5p": 2, "the rest": 78}}, "structure": {"cell": {"a": 12.931}, "sites": [["Cd", "16e", 0.1254, 0.1254, 0.1254], ["Cd", "16e", 0.6201, 0.6201, 0.6201], ["Te", "4a", 0, 0, 0], ["Te", "24g", 0.5011, 0.25, 0.25], ["Se", "4b", 0.5, 0.5, 0.5]], "relaxed_in": "r²SCAN+rVV10", "starting_structure": "an ordered model of a disordered alloy, made by putting other elements into a structure from the Materials Project or the Crystallography Open Database and relaxing it with the learned potential PET-OMat"}, "ground_state": {"method": "r²SCAN+rVV10", "program": "our DFT code", "energy_above_hull_meV_per_atom": 7, "magnetic_order": "none"}, "notes_on_the_results": {"notes": ["At the conduction-band bottom the band is so light that few k-points lie near it, so the shares within 0.3 eV of it may be off by 10 points.", "The rest of the states lies in shells that aren't named, such as most elements' outer s, or in no orbital, as between the atoms. At the conduction-band bottom it is so large that the named shells are a poor description. Most metals' empty p shells aren't projected on, so their neighbours' counts and shares take in part of that weight.", "The remaining notes are on the crystal's structure and ground state.", "The ground state's band edges weren't searched for again with spin–orbit coupling, so its gap with that may be too wide."]}, "run_times": {"this_property": ["Our DFT code, r²SCAN+rVV10 single point with density of states (16 atoms, 4×4×4 k-mesh, 8×8×8 k-mesh for the density of states): 31 s on 16 vCPUs (AMD EPYC)."]}}